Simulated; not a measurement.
{"formula": "CsBr2F", "space_group": "P4/mmm", "property": "lattice thermal conductivity", "of": {"temperature_K": 300}, "method": {"name": "harmonic phonons by finite displacements in r²SCAN+rVV10", "program": "Our DFT code for the forces and phonopy 4.13 for the interpolation, with our own scripts for the force constants and sums", "known_error": "In our tests of r²SCAN, 11 of 136 crystals with a measured structure had an imaginary mode, and in 7 crystals whose lowest mode was at 20i to 73i cm⁻¹, VASP's lay within 9 cm⁻¹ of it."}, "notes": ["The remaining notes are on the crystal's structure and ground state.", "The gap of a halide in r²SCAN+rVV10 is typically 25 to 35% too narrow, by our tests."], "structure": {"cell": {"a": 4.199, "c": 7.296}, "sites": [["Cs", "1a", 0, 0, 0], ["Br", "2h", 0.5, 0.5, 0.3378], ["F", "1c", 0.5, 0.5, 0]], "relaxed_in": "r²SCAN+rVV10", "starting_structure": "a calculated one from the Materials Project"}, "values": {"conductivity_W_per_m_K": null}, "ground_state": {"method": "r²SCAN+rVV10", "program": "our DFT code", "energy_above_hull_meV_per_atom": 11, "magnetic_order": "none"}, "notes_on_the_results": {"notes": ["No conductivity was calculated, since the Boltzmann equation needs every phonon to be real.", "There are imaginary modes at 6 of the 15 wavevectors that were calculated. The lowest calculated mode is 28i cm⁻¹ at M. It has 100% of its kinetic energy on F, and moves the atoms mostly along c. F moves furthest. So the crystal would distort at 0 K, unless zero-point motion prevents it. Heat can make such a structure stable, which harmonic phonons can't show. The interpolation between the waves goes down to 55i cm⁻¹, which may be its own error."]}, "run_times": {"this_property": ["Our DFT code, r²SCAN+rVV10 single point, 7 runs (4 atoms, 256 k-points): 9 to 26 s each on 4 vCPUs (AMD EPYC), summing to 2.0 min.", "Our DFT code, r²SCAN+rVV10 single point, 38 runs: from 8 s (8 atoms, 128 k-points) to 34 s (32 atoms, 32 k-points) on 16 vCPUs (AMD EPYC), summing to 11 min.", "Our DFT code, r²SCAN DFPT permittivity and Born charges with their ground state (4 atoms, 128 k-points, 864-point k-mesh for the density and further k-points of its own for the field's response): 61 s on 4 vCPUs (AMD EPYC).", "phonopy, phonon spectrum and thermal properties from given force constants (4 atoms): 2 s on 4 vCPUs (AMD EPYC).", "phonopy, phonon density of states from given force constants (4 atoms): 2 s on 4 vCPUs (AMD EPYC).", "Together these used 3.3 vCPU-hours."]}}